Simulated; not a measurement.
{"formula": "CaBiO3", "space_group": "P2_1/c", "property": "point defect", "of": {"defect": "Bi vacancy", "site": ["Bi", "2a", 0, 0, 0]}, "method": {"name": "r²SCAN supercell at one k-point, searched from several starting structures in PBEsol, corrected for its size, and set against HSE06's band edges", "program": "VASP 6.6.1, with our DFT code for the band edges and the permittivity, and pydefect 0.10.1 for the correction"}, "notes": ["The remaining notes are on the crystal's structure and ground state.", "With spin–orbit coupling a gap in r²SCAN is usually too narrow, so it needn't be nearer the real one than the gap without."], "caution": "Some of these results are doubtful; see the notes after them.", "values": {"host_band_gap_eV": 1.58, "stable_charges": [3, 1, -1], "further_charges_may_be_stable": true, "transition_levels": [{"charges": "+3/+1", "above_valence_band_eV": 0.58, "below_conduction_band_eV": 1.01}, {"charges": "+1/-1", "above_valence_band_eV": 0.7, "below_conduction_band_eV": 0.88}], "formation_energy_with_fermi_level_at_valence_band_top_eV": {"+3": -0.62, "+1": 0.53, "-1": 1.93}, "formation_energy_with_fermi_level_in_mid_gap_eV": 1.14, "growth_for_these_energies": {"chemical_potentials_from_elements_at_0_K_eV": {"Bi": -2.73}, "in_equilibrium_with": ["the phases into which the crystal would decompose, in its place", "solid Bi₄O₇ from the Materials Project", "solid Ca₄Bi₂O₉ (structure by analogy)", "solid CaBi₂O₄ from the Materials Project"]}}, "structure": {"cell": {"a": 5.744, "b": 6.014, "c": 10.081, "beta": 124.41}, "sites": [["Ca", "4e", 0.228, 0.0566, 0.7445], ["Bi", "2a", 0, 0, 0], ["Bi", "2d", 0.5, 0, 0.5], ["O", "4e", 0.1395, 0.1807, 0.4393], ["O", "4e", 0.2458, 0.7087, 0.4213], ["O", "4e", 0.3971, 0.0692, 0.265]], "relaxed_in": "r²SCAN", "starting_structure": "a calculated one from the Open Quantum Materials Database"}, "ground_state": {"method": "r²SCAN", "program": "our DFT code", "energy_above_hull_meV_per_atom": 20, "magnetic_order": "none"}, "notes_on_the_results": {"notes": ["The perfect crystal gains by a distortion that a defect or a carrier set off in another calculation, so it is probably unstable at 0 K, and these numbers are for the undistorted form.", "Charges from +3 to −1 were calculated, in a supercell of 80 atoms whose images lie 11.5 Å apart. There, at one mean-value k-point, away from Γ, VASP relaxed 14 defect structures with PBEsol, and then, with r²SCAN, the best at each charge that the defect held. A relaxation stops, often at its first step in the second functional, once it is predicted to gain under 4 meV more in the first or 8 meV in the second, and that gain is counted. One that runs out of steps may have up to 50 meV left. The size correction (after Kumagai and Oba) uses a static permittivity taken as 26 to over 200 by axis. In our DFT code's perturbation theory with r²SCAN a polar vibration is imaginary, at 43i cm⁻¹, so the crystal has no static permittivity of its own, and that vibration is taken as real and very soft. Of two sites it is on the one that is lowest at a charge of +1, by 0.47 eV in PBEsol. Its other charges were started only there, and on another site its levels may differ.", "Aligned by the mean electrostatic potential, HSE06's valence-band top lies 0.39 eV below r²SCAN's, and its conduction-band bottom 0.18 eV above r²SCAN's, whose gap is 1.01 eV with the supercell's settings. These values leave out spin–orbit coupling, which narrows the ground state's gap by 0.10 eV. Unless it is said below, a deep level stays put while those edges move, so its depth changes by that edge's shift.", "The level (+3/+1) is where those two charges cross, but the charge +2 may be stable between them, since its electron might trap itself in so polar a crystal, and no distortion that would trap it was calculated. The charge of +1 may not be stable at all, since the state at a charge of +2 may lie lower. The level (+1/−1) is where those two charges cross, but the charge 0 may be stable between them, since not every starting structure settled in the search for a distortion that traps its hole. The charge of +1 may not be stable at all, since the state at a charge of 0 may lie lower.", "At a charge of +1, its 6 nearest O (at first 2.29 to 2.37 Å away) move about 0.05 Å outwards. At a charge of +3, its 6 nearest O (at first 2.29 to 2.37 Å away) move about 0.05 Å outwards. At a charge of −1, its 6 nearest O (at first 2.29 to 2.37 Å away) move about 0.1 Å outwards.", "By these energies the crystal can't form from O₂ at 1000 K and 1 bar (−1.10 eV for O), so, of the growths that its competing phases allow, the one that needs the least of that gas is taken, whether or not it is the best. These energies put the crystal 19 meV per atom above its competing phases of other formulas, which is within the functional's error, so it is taken as level with them, which narrows the chemical potentials' range or fixes them.", "At a charge of −1 at least one starting structure didn't settle, or rearranged the whole cell, and is left out. Not every starting structure settled in the search for a distortion that traps a hole at a charge of −1, so a lower state at a charge of 0 may have been missed.", "These further numbers aren't settled. With a calculated band mass of 0.6 free-electron masses, a hydrogen-like model would bind the electron at a charge of +2 by roughly 0.02 eV. With a calculated band mass of 1.3 free-electron masses, a hydrogen-like model would bind the hole at a charge of 0 by under 0.01 eV.", "With the Fermi level less than 0.21 eV above the valence-band top its energy is below zero, so it would form until it had pushed the Fermi level back.", "The remaining notes are on the crystal's structure and ground state.", "The crystal's relaxation began in space group P2_1 with 20 atoms in the primitive cell, and ended within 0.03 Å of the higher symmetry of space group P2_1/c.", "The crystal lies 20 meV per atom above another structure of this formula, one from OQMD in space group R3.", "At its size, the gap in r²SCAN is typically 20 to 40% too narrow, by our tests, and can be under half the real one."], "on_the_method": {"known_error": "This sort of defect wasn't checked systematically, but donors' levels deeper than 0.1 eV were 0.4 eV from measured ones on average, and anion vacancies' 0.6 eV; formation energies were 0.5 eV off for Schottky and Frenkel pairs, nearly all in halides, and a like calculation of neutral oxygen vacancies was 0.8 eV off."}}, "run_times": {"this_property": ["Our DFT code, r²SCAN single point (20 atoms, 36 k-points): 17 s on 4 vCPUs (AMD EPYC).", "Our DFT code, r²SCAN single point (20 atoms, 140 k-points): 17 s on 16 vCPUs (AMD EPYC).", "Our DFT code, HSE06 single point with band energies (20 atoms, 60 k-points, bands at 6 k-points): 6.3 min on 16 vCPUs (AMD EPYC).", "Our DFT code, r²SCAN single point with band energies (20 atoms, 64 k-points, bands at 4 k-points): 22 s on 4 vCPUs (AMD EPYC).", "Our DFT code, r²SCAN DFPT Γ-point phonons, permittivity and Born charges with their ground state (20 atoms, 60 k-points, further k-points of its own for the field's response): 2.1 min on 16 vCPUs (AMD EPYC).", "pydefect, finite-size charge corrections, 15 runs: 2 to 4 s each on 4 vCPUs, summing to 48 s.", "Its runs, timed or not, include those on the perfect crystal, and any on an element, but not those behind its hull of competing phases."]}}